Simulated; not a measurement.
{"formula": "MnPdBr6", "space_group": "C2/m", "property": "magnetic ground state among collinear orders", "method": {"name": "r²SCAN+U+rVV10 (U = 1.7 eV on Mn)", "program": "dft", "known_error": "On oxides and halides with a U in our tests, it told rightly whether a magnet has a net moment or is an antiferromagnet in 158 of 184, missed measured ordered moments by 0.3 μB on average, and gave an order to 10 of 11 that really have none. Its competing phases and elements may have used any of our builds. Put on one zero, their energies agreed within 0.13 meV per atom in nine of ten, but about one magnetic run in fifty ended in another state."}, "notes": ["The moments are spins alone, and a site's is that within a sphere whose radius is about 0.4 of its atom's shortest bond.", "A label such as Br1 counts that element's sites, in the structure's order.", "In our tests on five chlorides and bromides, the gap in r²SCAN with a U was up to 1.5 eV too narrow."], "caution": "Some of these results are doubtful; see the notes after them.", "values": {"magnetic_order": "antiferromagnetic", "kind_of_order_is_decided_in_this_method": true, "net_moment_μB_per_formula_unit": 0.0, "site_moments_μB": {"Mn": [4.44, -4.44], "Br1": [0.05, -0.05]}, "list_of_orders": [{"order": "the ground state's order (spins opposed in none of the Mn–Mn pairs at 6.36 Å, all at 6.42 Å and none at 6.44 Å)", "energy_meV_per_magnetic_atom": -37}, {"order": "spins opposed in half of the Mn–Mn pairs at 6.36 Å, none at 6.42 Å and all at 6.44 Å", "energy_meV_per_magnetic_atom": -37}, {"order": "spins opposed in all of the Mn–Mn pairs at 6.36 Å, all at 6.42 Å and none at 6.44 Å", "energy_meV_per_magnetic_atom": -37}, {"order": "spins opposed in half of the Mn–Mn pairs at 6.36 Å, all at 6.42 Å and all at 6.44 Å", "energy_meV_per_magnetic_atom": -4.1}, {"order": "parallel spins", "energy_meV_per_magnetic_atom": 0}]}, "structure": {"cell": {"a": 6.404, "b": 11.003, "c": 6.393, "beta": 108.81}, "sites": [["Mn", "2a", 0, 0, 0], ["Pd", "2d", 0, 0.5, 0.5], ["Br", "4i", 0.2561, 0, 0.7386], ["Br", "8j", 0.2341, 0.3406, 0.741]], "relaxed_in": "r²SCAN+U+rVV10 (U = 1.7 eV on Mn)", "starting_structure": "a calculated one from the Alexandria database"}, "ground_state": {"method": "r²SCAN+U+rVV10", "program": "dft", "energy_above_hull_meV_per_atom": 71}, "notes_on_the_results": {"notes": ["By their coarse meshes of k-points, the list's energies can be several meV off.", "The crystal's relaxation moved far from the starting structure.", "Started from a learned potential's guess instead, DFT relaxes the crystal into another form, with space group P-31m and 28.59 Å³ per atom, which is 39 meV per atom lower, and which the energy above the hull doesn't count. That form is antiferromagnetic, with moments of up to 4.50 μB within atomic spheres.", "Spins are parallel out to 6.37 Å, and opposed in half of the Mn–Mn pairs at 6.40 Å and in all at 7.45 Å. The spins form alternating (001) layers, 6.1 Å apart. With its spins parallel, the net moment is 5.00 μB per formula unit, which counts the spin outside the spheres too.", "This is the lowest state found from ten collinear starts. The list's distances and energies, per Mn, are from rougher runs with fewer k-points, on the structure relaxed from parallel spins. With the two compared states relaxed and with the full k-points, this state lies 42 meV per Mn below parallel spins. The list leaves out further states, from −0.3 up.", "The electrons with a U may settle in several states, and this is the lowest that a search found in this cell."]}}